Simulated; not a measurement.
{"formula": "NaBr", "space_group": "Fm-3m", "property": "the electronic and static permittivities, Born charges and optical vibrations at Γ", "method": {"name": "the dielectric response, starting from the crystal as relaxed in PBE+D3", "program": "our DFT code", "run_in": "PBE+D3", "as_run": ["Our DFT code calculated the response to a field and the vibrations at Γ by perturbation theory in PBE+D3, for the relaxed crystal."], "by_quantity": ["birefringence: PBE+D3, of the electrons alone, at long wavelengths; in size", "refractive index: PBE+D3, of the electrons alone, at long wavelengths"], "in_general": "Perturbation theory gives the electronic permittivity and, except in most magnets, the Born charges. Where it can't take the ground state's functional, another stands in. Harmonic vibrations give the ions' part. Against measurements, r²SCAN's electronic permittivity was typically 5% off (HSE06's 2%), at worst 31% high or 66% low, and the top frequency 3%. Across 120 crystals, r²SCAN's static permittivity was typically 4% off below 20, and 21% above. Our DFT code gives the electrons' response and force constants. A repeat uses VASP. Our own scripts take slopes where runs give only forces or Berry phases, impose symmetry and sum rules, find the modes, and apply Gonze and Lee's formulas."}, "notes": ["Our DFT code calculated the response to a field and the vibrations at Γ by perturbation theory in PBE+D3, for the relaxed crystal."], "values": {"electronic_permittivity": 2.91, "static_permittivity": 6.1, "refractive_index": 1.706, "birefringence": 0, "lowest_optical_vibration_at_Γ_in_cm⁻¹": 146, "highest_vibration_at_Γ_without_the_longitudinal_shift_in_cm⁻¹": 146, "highest_vibration_at_Γ_with_the_longitudinal_shift_in_cm⁻¹": 211}, "structure": {"cell": {"a": 5.897}, "sites": [["Na", "4a", 0, 0, 0], ["Br", "4b", 0.5, 0.5, 0.5]], "relaxed_in": "PBE+D3", "starting_structure": "a measured one from the Crystallography Open Database"}, "notes_on_the_results": {"notes": ["Electronic permittivity ε∞, with the ions held: 2.91. Well below the gap and above the vibrations, the mean gives a refractive index of 1.706.", "Born charges in e, as means over directions: Na +1.12, Br −1.12.", "Static permittivity, with the ions free and the cell held: 6.09. The ions' part comes from the vibration at 146 cm⁻¹, whose kinetic energy is 78% Na and 22% Br.", "Optical vibrations at Γ, without the longitudinal shift, in cm⁻¹: 146* (×3). Those marked * are infrared-active. With the field that a long polar wave brings, the highest frequency in any direction is 211 cm⁻¹."]}, "run_times": {"this_calculation": ["Our DFT code, PBE+D3 DFPT Γ-point phonons, permittivity and Born charges with their ground state (2 atoms, 6×6×6 k-mesh, 6×6×6 k-mesh for the field's response in a reduced basis): 5 s on 4 vCPUs (Intel Xeon)."]}}